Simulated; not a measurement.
{"formula": "C7H8AgN3O4", "space_group": "P-1", "property": "relaxed structure and formation energy", "method": {"name": "r²SCAN+rVV10", "program": "dft", "known_error": "On molecular and organic crystals with hydrogen in our tests, none with a Hubbard U, it put 14 formation energies 0.1 eV per atom below their measured enthalpies, and made volumes 5% too small, on average. Its competing phases and elements may have used any of our builds. Put on one zero, their energies agreed within 0.13 meV per atom in nine of ten, but about one magnetic run in fifty ended in another state."}, "notes": ["The hull is built from a list of measured and predicted phases of these elements, in the same method. Most of those were relaxed by a learned potential and then loosely by DFT, which in a few left the potential's cell as it was.", "In our tests the cohesive energies of 22 transition metals missed by 0.4 eV per atom on average, and a compound carries its elements' errors in proportion.", "The formation energy leaves out zero-point energy, which matters with so much hydrogen, and in our tests those of compounds rich in N–H bonds lay 0.06 to 0.19 eV per atom below their measured enthalpies.", "The cohesive energy is relative to free atoms, and not to free molecules.", "An organic compound can lie far above the hull and still keep, since its bonds change only over high barriers.", "The groups are judged by their atoms' distances, and leave out bonds to metals.", "A label such as Ag1 counts that element's sites, in the structure's order.", "The formation energy is relative to fcc Ag, graphite, O₂ molecules, N₂ molecules and H₂ molecules.", "Our list of phases has no other structure of this formula, so none was compared.", "r²SCAN+rVV10 puts Cu's and Ag's filled d levels too high, so such a compound's gap is typically 0.6 to 1.1 eV too narrow, and can close."], "structure": {"cell": {"a": 7.086, "b": 7.184, "c": 9.884, "alpha": 86.62, "beta": 79.41, "gamma": 61.25}, "sites": [["Ag", "1a", 0, 0, 0], ["Ag", "1c", 0, 0.5, 0], ["C", "2i", 0.2436, 0.285, 0.4445], ["C", "2i", 0.2732, 0.3683, 0.198], ["C", "2i", 0.3176, 0.2423, 0.5694], ["C", "2i", 0.3645, 0.3167, 0.3277], ["C", "2i", 0.3547, 0.7491, 0.5362], ["C", "2i", 0.4308, 0.695, 0.6635], ["C", "2i", 0.4783, 0.7776, 0.4218], ["O", "2i", 0.0169, 0.213, 0.6738], ["O", "2i", 0.1036, 0.3489, 0.1959], ["O", "2i", 0.2517, 0.1824, 0.7998], ["O", "2i", 0.3619, 0.4287, 0.0961], ["N", "2i", 0.1887, 0.211, 0.6872], ["N", "2i", 0.267, 0.8867, 0.105], ["N", "2i", 0.311, 0.656, 0.7708], ["H", "2i", 0.0885, 0.2953, 0.438], ["H", "2i", 0.17, 0.6584, 0.7611], ["H", "2i", 0.1973, 0.7633, 0.5295], ["H", "2i", 0.2322, 0.8016, 0.1817], ["H", "2i", 0.2689, 1.0121, 0.146], ["H", "2i", 0.3755, 0.605, 0.858], ["H", "2i", 0.4151, 0.7898, 0.047], ["H", "2i", 0.4222, 0.8144, 0.3244]], "relaxed_in": "r²SCAN+rVV10", "before_relaxation": {"source": "a measured one from the Crystallography Open Database", "space_group": "P-1", "cell": {"a": 7.136, "b": 7.407, "c": 9.969, "alpha": 87.06, "beta": 79.17, "gamma": 62.08}, "sites": [["Ag", "1a", 0, 0, 0], ["Ag", "1c", 0, 0.5, 0], ["C", "2i", 0.2373, 0.2853, 0.4398], ["C", "2i", 0.2624, 0.3723, 0.1964], ["C", "2i", 0.3124, 0.2413, 0.5611], ["C", "2i", 0.3552, 0.3207, 0.3238], ["C", "2i", 0.3679, 0.7409, 0.5431], ["C", "2i", 0.4429, 0.6881, 0.6682], ["C", "2i", 0.4866, 0.774, 0.43], ["O", "2i", 0.0153, 0.2082, 0.6662], ["O", "2i", 0.093, 0.3559, 0.1959], ["O", "2i", 0.2514, 0.1722, 0.7887], ["O", "2i", 0.3507, 0.4304, 0.0945], ["N", "2i", 0.1858, 0.2052, 0.6792], ["N", "2i", 0.2634, 0.8913, 0.1042], ["N", "2i", 0.3238, 0.648, 0.7753], ["H", "2i", 0.1025, 0.2916, 0.4354], ["H", "2i", 0.2, 0.6546, 0.7672], ["H", "2i", 0.2307, 0.7537, 0.5377], ["H", "2i", 0.2494, 0.807, 0.1705], ["H", "2i", 0.265, 0.999, 0.143], ["H", "2i", 0.3698, 0.615, 0.8534], ["H", "2i", 0.389, 0.8211, 0.0439], ["H", "2i", 0.4343, 0.8069, 0.3465]]}}, "values": {"formation_energy_eV_per_atom": -0.299, "energy_above_hull_meV_per_atom": 297, "cohesive_energy_eV_per_atom": 4.72, "band_gap_eV": 1.66, "gap_is_direct": true, "least_direct_gap_eV": 1.66, "density_g_per_cm3": 2.35, "volume_Å3_per_atom": 9.42, "magnetic_order": "none", "covalent_groups_of_non_metals_per_formula_unit": {"C7H5N2O4": 1, "NH3": 1}, "dimensions_of_bonding": 0, "is_polar": false, "nearest_neighbours_Å": {"N–H": 1.01, "C–H": 1.08, "O–N": 1.24, "C–O": 1.26, "C–N": 1.34, "C–C": 1.37, "Ag–N": 2.11, "Ag–O": 2.23}, "neighbours": {"Ag1": "2 N at 2.11 Å (180° apart) [2 more N at 3.11 Å]", "Ag2": "6 O (2 at 2.23, 2 at 2.70 and 2 at 2.76 Å, the nearest two 180° apart)", "C1, C5 and C7": "1 H at 1.08 Å and 2 C at 1.37 to 1.42 Å (C–C–C 120 to 121°)", "C2": "2 O at 1.26 and 1.28 Å (122° apart) and 1 C at 1.49 Å", "C3 and C6": "2 C at 1.39 to 1.43 Å and 1 N at 1.34 to 1.42 Å", "C4": "3 C (1 at 1.38, 1 at 1.43 and 1 at 1.49 Å)", "O1": "1 N at 1.24 Å", "O2": "1 C at 1.28 Å and 1 Ag at 2.23 Å (C–O–Ag 103°)", "O3": "1 N at 1.24 Å and 1 Ag at 2.76 Å (N–O–Ag 116°)", "O4": "1 C at 1.26 Å and 1 Ag at 2.70 Å (C–O–Ag 81°)", "N1": "2 O at 1.24 Å (122° apart) and 1 C at 1.42 Å", "N2": "3 H at 1.02 Å and 1 Ag at 2.11 Å", "N3": "2 H at 1.01 and 1.02 Å (121° apart) and 1 C at 1.34 Å", "H1, H3 and H8": "1 C at 1.08 Å", "H2 and H6": "1 N at 1.01 to 1.02 Å, facing 1 O at 1.89 to 1.93 Å (N–H···O 131 to 162°)", "H4, H5 and H7": "1 N at 1.02 Å, facing 1 O at 2.00 to 2.16 Å (N–H···O 145 to 160°)"}, "shortest_distances_of_other_pairs_Å": {"Ag–C": 2.81, "Ag–Ag": 3.59}, "lowest_mixture_of_other_formulas": [{"formula": "NH4HCO3", "space_group": "Pccn", "share_of_atoms": 0.435, "formation_energy_eV_per_atom": -0.965, "structure_is_from": "the Materials Project"}, {"formula": "NH4CH2O2N", "space_group": "Ibam", "share_of_atoms": 0.239, "formation_energy_eV_per_atom": -0.731, "structure_is_from": "the Materials Project"}, {"formula": "C", "share_of_atoms": 0.239}, {"formula": "N2", "space_group": "P4_2/mnm", "share_of_atoms": 0.043, "formation_energy_eV_per_atom": -0.047, "structure_is_from": "the Materials Project"}, {"formula": "Ag", "share_of_atoms": 0.043}], "energy_above_that_mixture_meV_per_atom": 297}, "measured": ["Measured at 173 K: a = 7.136 Å, b = 7.407 Å, c = 9.969 Å, α = 87.06°, β = 79.17° and γ = 62.08° (Sun et al., Acta Crystallographica C, 2010; COD 2017722). The relaxed volume is 5.2% smaller. In the measured cell, the relaxed fractional coordinates put every atom but H within 0.14 Å of its measured place, and every H within 0.25 Å. A measured place of H is often rough, above all where it was found with X-rays, which hardly see H and put it too near the atom that it is bonded to.", "Measured: volume 9.93 Å³/atom (173 K, diffraction)."], "notes_on_the_results": {"notes": ["DFT reaches this structure both by itself and after a learned potential has taken the relaxation's first steps. No distortion of lower symmetry was looked for, except any that an order of spins or orbitals brings, so the crystal may be unstable against one.", "Its volume ends 5% smaller than in the measured structure from which it began. The calculation leaves out thermal and zero-point expansion.", "The strongest bonds, judged by their lengths, form separate AgC₁₄O₈N₄H₁₀ and AgN₂H₆ groups, and the shortest contact between those is O–H at 1.93 Å. That joins two of one kind of part, and not parts of different kinds. Between atoms other than H it is Ag–O at 2.76 Å.", "No moments survive from a start with parallel spins.", "The band gap is direct, at the zone-boundary point k = (0, 0, 0.5). The valence bands are as high at the zone-boundary point k = (0.5, 0, 0), to within 0.01 eV. Here k is in the reciprocal axes of the conventional cell."]}, "run_times": {"relaxation_and_ground_state": ["The learned potential PET-MAD, first guess at the structure, which DFT may not use (46 atoms): 49 s on 4 vCPUs (AMD EPYC).", "r²SCAN+rVV10 single point, 2 runs (46 atoms, 24 k-points, spin-polarised): 12 to 15 s each on 16 vCPUs (Intel Xeon).", "r²SCAN+rVV10 relaxation, 5 runs (46 atoms): from 14 s (18 k-points, 8 steps) to 44 s (24 k-points, 2 steps) on 16 vCPUs (Intel Xeon), summing to 2.3 min.", "r²SCAN+rVV10 single point with band energies, 2 runs (46 atoms, 24 k-points): 7 s (bands at 14 k-points) and 15 s (bands at 104 k-points) on 16 vCPUs.", "Together these used 53 vCPU-minutes."]}}